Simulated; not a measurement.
{"formula": "NaPuF4", "space_group": "P4/mmm", "property": "a calculation that gave no result", "of": {"calculation": "the phonons' Boltzmann equation", "settings": {"functional": "r2SCAN", "temperature": 300, "grain": 100}}, "method": {"name": "the phonons' Boltzmann equation, for the crystal as relaxed in r²SCAN", "program": "dft"}, "notes": ["The remaining notes are on the crystal's structure and ground state.", "A partly filled 5f shell has several states in r²SCAN, and a calculation can end in one that is up to 0.1 eV per atom above the lowest, with another gap and another ranking of the magnetic orders.", "r²SCAN puts the filled 5f levels of plutonium too high and the empty ones too low, so the real gap may be much wider than r²SCAN's, as it was by 1.5 to 2 eV in our tests of three dioxides.", "r²SCAN can choose the wrong magnetic order, or give one to a crystal that really has none."], "caution": "The crystal's structure or ground state is in some doubt; see the notes after the results.", "structure": {"cell": {"a": 3.946, "c": 5.547}, "sites": [["Na", "1a", 0, 0, 0], ["Pu", "1d", 0.5, 0.5, 0.5], ["F", "4i", 0, 0.5, 0.259]], "relaxed_in": "r²SCAN", "starting_structure": "a calculated one from the Alexandria database"}, "ground_state": {"method": "r²SCAN", "program": "dft", "energy_above_hull_meV_per_atom": 10, "magnetic_order": "antiferromagnetic"}, "notes_on_the_results": {"notes": ["It was stopped before it finished.", "The remaining notes are on the crystal's structure and ground state.", "The ground state's moments on plutonium are the spins alone, without the orbital moments that spin–orbit coupling brings. The real moments on plutonium, and their order, may be quite different, or they may vanish.", "In its magnetic order, a distortion strains the crystal by up to 1.0%, which is averaged out in the structure that is given."]}, "run_times": {"this_calculation": ["Drawing of randomly displaced supercells: 1 s on 4 vCPUs (Intel Xeon).", "PBEsol+U single point, 6 runs (12 atoms, spin-polarised): from 9 s (36 k-points, light settings) to 71 s (48 k-points) on 4 vCPUs (Intel Xeon), summing to 2.6 min.", "PBEsol+U single point (12 atoms, 48 k-points, spin-polarised): 42 s on 16 vCPUs (Intel Xeon).", "r²SCAN single point, 28 runs (spin-polarised): from 6.2 min (36 atoms, 36 k-points) to 2.3 h (48 atoms, 24 k-points) on 16 vCPUs, summing to 14 h.", "r²SCAN single point, 29 runs (spin-polarised): from 12 min (48 atoms, 36 k-points) to 2.9 h (60 atoms, 3×3×3 k-mesh) on 32 vCPUs, summing to 22 h.", "PBEsol+U search for the lowest filling of the orbitals, 3 runs (12 atoms, 18 k-points, spin-polarised, light settings): 9 to 84 s each on 4 vCPUs (Intel Xeon), summing to 2.6 min.", "PBEsol+U relaxation, 3 runs (12 atoms, 48 k-points, spin-polarised): from 51 s (2 steps) to 2.5 min (6 steps) on 4 vCPUs (Intel Xeon), summing to 5.0 min.", "PBEsol+U relaxation (12 atoms, 210 k-points, spin-polarised, 2 steps): 25 s on 16 vCPUs (AMD EPYC).", "r²SCAN single point, with its SCF unconverged, 22 runs (spin-polarised): from 4.7 min (48 atoms, 24 k-points) to 37 min (60 atoms, 3×3×3 k-mesh) on 16 vCPUs, summing to 7.5 h.", "PBEsol+U single point with band energies, 2 runs (12 atoms, 210 k-points, spin-polarised): 21 s (bands at 21 k-points) and 25 s (bands at 126 k-points) on 16 vCPUs (Intel Xeon).", "PBEsol+U DFPT permittivity and Born charges with their ground state (12 atoms, 48 k-points, spin-polarised): 95 s on 16 vCPUs (Intel Xeon).", "Together these used 1040 vCPU-hours."]}}